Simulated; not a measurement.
{"formula": "K6OCl3", "space_group": "R-3c", "property": "Bader charges", "method": {"name": "r²SCAN+rVV10, with Bader's analysis of the density", "program": "our DFT code", "known_error": "In our tests on over 100 crystals, our DFT code's and VASP's mean charges of an element differed by 0.01 e in the median, and by about 0.3 e at most, in perchlorates, where our DFT code's match a calculation with all the electrons."}, "notes": ["A Bader charge is not an oxidation state: in a salt it's usually smaller, and in an alloy it also counts how the atoms share the space.", "Our own script averages the atoms' charges, and gives any maximum of the density on a bond between two like atoms of a non-metal or metalloid to those atoms.", "The remaining notes are on the crystal's structure and ground state.", "r²SCAN+rVV10 can choose the wrong magnetic order, or give one to a crystal that really has none."], "values": {"mean_charges_e": {"K": 0.78, "O": -1.51, "Cl": -0.89}, "mean_basin_volumes_Å3": {"K": 23.7, "O": 19.3, "Cl": 40.3}, "electrons_outside_the_atoms_per_formula_unit": 0.47}, "structure": {"cell": {"a": 12.031, "c": 14.658}, "sites": [["K", "36f", 0.027, 0.1841, 0.399], ["O", "6b", 0, 0, 0], ["Cl", "18e", 0.3742, 0, 0.25]], "relaxed_in": "r²SCAN+rVV10", "starting_structure": "a calculated one from the Alexandria database"}, "ground_state": {"method": "r²SCAN+rVV10", "program": "our DFT code", "energy_above_hull_meV_per_atom": 30, "magnetic_order": "antiferromagnetic"}, "notes_on_the_results": {"notes": ["The density has maxima away from the nuclei, whose 0.47 electrons per formula unit belong to no atom.", "The basins leave out 8% of the cell, where the density is under 0.001 electrons per bohr³ or belongs to no atom.", "The remaining notes are on the crystal's structure and ground state.", "Each spin is spread over several atoms or lies between them. The spin density's absolute value adds up to 0.90 μB per formula unit, and the moments within atomic spheres, without their signs, to 0.06. The state that counts as parallel spins has a net moment of 0.99 μB per formula unit."]}, "run_times": {"this_property": ["Our DFT code, r²SCAN+rVV10 single point with Bader charges (20 atoms, 175 k-points, spin-polarised): 6.2 min on 4 vCPUs (Intel Xeon)."]}}